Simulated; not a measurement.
{"material": "amorphous SiO₂/largely crystalline HfO₂ with an oxide layer of 75% In and 25% V", "family": "dipole layers between amorphous silica and largely crystalline hafnia", "design": {"dopant": "In", "codopant": "V", "share": 25}, "added_cations_1e14_per_cm2": {"In": 5.44, "V": 1.81}, "method": "Learned potentials made this structure. NEP89 quenched the two films, and PET-MAD relaxed them, and then, with every mass set to 25 u, melted the middle of the stack at 5000 K, held it at 3200 K for 4.5 ps, cooled it to 1400 K in 9 ps and then to 100 K, and relaxed it. r²SCAN at 500 eV (PAW, Γ point, dipole correction) then relaxed it for up to 12 steps, towards 0.12 eV/Å. Atoms tagged 0 stayed where the potentials put them, and those tagged 2 moved as one body. The undoped stacks' and crystalline oxides' values were calculated beforehand in the DFT code, with the same PAW files. A threshold shift is the vacuum step of a blank, which is the same stack with a layer of HfO₂, less this stack's.", "check_against_measurements": "This method missed its check: for six elements, differences between mean shifts were 0.32 V off, where 0.25 was allowed and predicting no change gives 0.44. That supports a large change's direction, and not its size. The other quantities are unchecked. No measured shift was compared for In. No measured shift was compared for V.", "limits": "There is no silicon channel, gate metal or fixed charge, and the layer was put at the interface by hand. The potentials have no explicit long-range electrostatics. PET-MAD's energies favour large dipoles more than r²SCAN's do, so it probably exaggerates differences between layers. The slab's free faces can set its gap. The melt's height is fixed by an assumed volume for each oxide, which the added thickness mostly repeats.", "note": "This is one small glass. Its step scatters from glass to glass by 0.6 to 1.2 V, depending on the layer, so only the mean of many is a prediction. A state's shares are as the DFT code divides it among the atoms, and another division would give other shares.", "zero_of_the_shifts": "The blank only adds HfO₂ to HfO₂, which should shift nothing, yet its vacuum step lies 0.26 ± 0.05 V from that of the stack with no layer, for an unknown cause. So the zero of these shifts is unsure by about that much, and those from the blank were mostly more negative than the measured ones. This layer's mean shift is negative from the blank and positive from the stack with no layer, so the calculation doesn't show which way it moves a threshold.", "threshold_shift_of_all_cells_V": {"mean": -0.093, "standard_error": 0.066, "cells": 123, "mean_from_the_stack_with_no_layer": 0.174}, "r2SCAN": {"vacuum_step_hafnia_less_silica_eV": -1.444, "slab_gap_eV": 2.926, "highest_filled_state_shares": {"O": 0.96, "Si": 0.03, "Hf": 0.0, "In": 0.01, "V": 0.0}, "lowest_empty_state_shares": {"O": 0.29, "Si": 0.01, "Hf": 0.02, "In": 0.02, "V": 0.66}, "threshold_shift_V": 0.062, "largest_force_left_eV_per_angstrom": 0.705, "dopants": {"In": {"effective_coordination_number": 4.87, "oxygen_bond_angstrom": 2.113, "share_of_its_oxygens_on_Si": 0.38, "share_of_its_oxygens_on_Hf": 0.71}, "V": {"effective_coordination_number": 3.85, "oxygen_bond_angstrom": 1.714, "share_of_its_oxygens_on_Si": 0.5, "share_of_its_oxygens_on_Hf": 0.25}}, "Si_O_Si_bridges": 40, "oxygens_on_one_Si": 16, "O_O_bonds": 0}, "structure_from_the_learned_potentials": {"cell_angstrom": [10.5, 10.5, 29.0], "elements": "O O O O O O O O Si O Si O O O Si O Si O O Si O Si O O Si Si Si O O O Si O O O Si O Si O O O Si O O O O O O O O Si Si Si Si O Si O O O O Si O O Si O Si O Si O O O Si Si Hf O O Hf Hf O O O O Hf O O O O O Hf O Hf O O O O Hf O O Hf O Hf O Hf O O O O O O Hf O O O O Hf Hf Hf O Hf O O Hf O O O Hf O Hf O O O Hf Hf O O Hf O Hf O O O Hf O Hf O O In O In O O O V O O O In O In V In O O O In O O", "tags": "0010101011011011001010000001111001010101011010001010001011110011101010112121222212122121111211212112121222112222121121221121221221221121111212111111111111111111111111", "positions_angstrom": [[5.346, 7.885, 5.431], [6.791, 5.822, 5.832], [8.19, 0.006, 10.369], [0.037, 2.566, 6.647], [6.989, 6.519, 11.804], [3.437, 4.273, 8.066], [5.595, 4.078, 11.484], [1.665, 0.792, 5.679], [4.808, 7.751, 13.334], [5.061, 1.589, 12.253], [1.586, 2.216, 6.441], [7.306, 5.278, 9.745], [4.085, 8.296, 9.848], [2.336, 8.826, 7.177], [6.966, 0.614, 9.46], [1.817, 3.354, 10.032], [7.77, 0.373, 6.28], [4.191, 5.452, 5.807], [4.612, 6.26, 12.646], [1.474, 7.513, 7.654], [3.694, 0.795, 14.758], [8.383, 5.905, 6.101], [7.542, 0.557, 7.875], [5.347, 9.317, 7.627], [9.937, 8.491, 5.891], [5.214, 8.133, 8.742], [2.143, 9.734, 5.816], [9.052, 7.355, 10.263], [6.68, 2.107, 10.07], [5.6, 10.35, 9.996], [0.811, 1.001, 13.454], [5.153, 6.782, 7.827], [8.458, 3.424, 7.966], [0.338, 3.996, 12.316], [2.932, 2.97, 8.881], [6.114, 1.866, 14.716], [5.375, 6.476, 6.23], [3.116, 10.037, 11.384], [8.534, 5.994, 7.726], [5.304, 8.829, 12.203], [9.028, 3.075, 6.468], [0.889, 2.01, 14.741], [9.962, 5.09, 9.674], [8.937, 9.77, 5.98], [0.727, 6.913, 11.66], [9.098, 7.178, 5.354], [3.725, 9.862, 5.375], [1.899, 6.135, 6.874], [1.316, 9.988, 13.791], [8.52, 4.809, 8.836], [7.516, 6.829, 10.317], [2.922, 4.879, 6.635], [5.168, 9.394, 5.999], [10.449, 7.977, 7.345], [4.722, 1.778, 13.864], [0.84, 8.941, 5.112], [6.64, 7.922, 9.521], [1.591, 1.722, 12.218], [0.271, 9.843, 10.902], [0.889, 2.905, 11.286], [6.382, 10.398, 5.566], [2.355, 1.893, 7.827], [4.538, 9.49, 10.931], [4.173, 2.463, 9.809], [5.352, 2.572, 10.931], [8.192, 1.866, 5.772], [3.602, 4.41, 14.808], [2.261, 3.598, 5.843], [1.248, 7.126, 9.22], [8.988, 4.465, 5.616], [0.019, 6.591, 10.225], [5.974, 5.375, 12.388], [3.944, 2.438, 23.463], [1.548, 10.495, 16.784], [2.655, 4.191, 23.833], [7.778, 5.901, 19.463], [1.278, 4.189, 22.363], [0.156, 9.44, 22.066], [7.936, 5.933, 21.872], [7.931, 9.434, 21.872], [3.435, 3.619, 16.277], [3.941, 9.438, 23.464], [1.152, 7.888, 15.956], [5.409, 5.938, 22.065], [5.095, 7.688, 23.884], [6.707, 4.309, 20.219], [2.682, 9.438, 21.88], [5.08, 7.838, 18.038], [1.129, 2.484, 18.158], [6.735, 6.09, 15.424], [4.25, 5.852, 18.049], [7.9, 7.686, 23.824], [7.194, 7.705, 20.194], [4.153, 7.662, 19.822], [1.278, 7.69, 22.365], [8.192, 1.815, 16.649], [2.65, 0.688, 23.835], [7.961, 9.543, 19.621], [1.632, 7.717, 20.225], [3.946, 5.938, 23.461], [6.723, 6.544, 17.811], [6.53, 4.189, 22.358], [3.895, 3.983, 19.62], [10.341, 7.69, 23.888], [5.097, 4.188, 23.886], [2.652, 7.691, 23.836], [6.198, 2.41, 18.452], [9.018, 0.915, 19.492], [9.189, 9.438, 23.456], [2.686, 5.942, 21.88], [0.159, 2.44, 22.067], [5.405, 9.44, 22.068], [1.434, 4.201, 20.193], [9.191, 2.439, 23.456], [4.874, 3.872, 17.78], [5.194, 0.634, 18.778], [5.092, 0.689, 23.888], [2.613, 2.385, 19.74], [7.899, 0.69, 23.821], [10.339, 0.689, 23.885], [2.517, 9.286, 15.388], [3.892, 9.668, 18.243], [7.902, 4.191, 23.834], [8.646, 3.393, 14.592], [6.522, 0.69, 22.356], [7.933, 2.447, 21.873], [2.779, 9.353, 19.883], [0.162, 5.941, 22.072], [10.344, 4.187, 23.887], [6.678, 0.62, 20.264], [1.276, 0.689, 22.363], [9.191, 5.937, 23.459], [3.939, 0.743, 20.284], [9.473, 9.174, 18.251], [6.525, 7.69, 22.355], [8.985, 3.897, 19.144], [0.221, 4.472, 18.286], [3.775, 1.969, 18.004], [1.426, 0.483, 20.036], [2.684, 2.436, 21.881], [2.927, 5.915, 19.74], [5.406, 2.44, 22.067], [7.749, 2.509, 19.747], [3.823, 8.055, 16.437], [3.263, 8.208, 13.747], [2.569, 6.337, 16.304], [8.527, 6.791, 15.6], [2.335, 1.862, 16.318], [5.898, 7.692, 14.527], [4.01, 3.268, 13.783], [10.148, 2.043, 10.532], [9.658, 0.506, 11.159], [6.56, 4.12, 16.466], [0.103, 4.556, 16.373], [4.524, 5.59, 15.385], [0.175, 4.054, 14.368], [9.74, 0.794, 12.91], [1.767, 8.634, 12.007], [7.449, 2.77, 15.567], [9.809, 7.539, 16.937], [9.548, 6.263, 18.602], [2.139, 5.083, 14.579], [1.709, 5.885, 18.147], [0.114, 0.509, 18.275], [6.646, 4.968, 13.789], [6.446, 9.485, 18.28]]}, "structure_after_r2SCAN": {"cell_angstrom": [10.5, 10.5, 29.0], "elements": "O O O O O O O O Si O Si O O O Si O Si O O Si O Si O O Si Si Si O O O Si O O O Si O Si O O O Si O O O O O O O O Si Si Si Si O Si O O O O Si O O Si O Si O Si O O O Si Si Hf O O Hf Hf O O O O Hf O O O O O Hf O Hf O O O O Hf O O Hf O Hf O Hf O O O O O O Hf O O O O Hf Hf Hf O Hf O O Hf O O O Hf O Hf O O O Hf Hf O O Hf O Hf O O O Hf O Hf O O In O In O O O V O O O In O In V In O O O In O O", "tags": "0010101011011011001010000001111001010101011010001010001011110011101010112121222212122121111211212112121222112222121121221121221221221121111212111111111111111111111111", "positions_angstrom": [[5.346, 7.885, 5.431], [6.791, 5.822, 5.832], [8.082, -0.078, 10.3], [0.037, 2.566, 6.647], [6.821, 6.611, 11.713], [3.437, 4.273, 8.066], [5.439, 4.145, 11.297], [1.665, 0.792, 5.679], [4.606, 7.804, 13.265], [5.141, 1.631, 12.231], [1.586, 2.216, 6.441], [7.321, 5.286, 9.758], [4.075, 8.26, 9.837], [2.336, 8.826, 7.177], [6.89, 0.612, 9.411], [1.745, 3.451, 9.886], [7.77, 0.373, 6.28], [4.191, 5.452, 5.807], [4.512, 6.264, 12.654], [1.474, 7.513, 7.654], [3.626, 0.858, 14.601], [8.383, 5.905, 6.101], [7.542, 0.557, 7.875], [5.347, 9.317, 7.627], [9.937, 8.491, 5.891], [5.214, 8.133, 8.742], [2.143, 9.734, 5.816], [9.041, 7.343, 10.274], [6.647, 2.117, 10.01], [5.523, 10.376, 9.959], [0.667, 1.073, 13.166], [5.153, 6.782, 7.827], [8.458, 3.424, 7.966], [0.019, 3.987, 11.953], [2.932, 2.97, 8.881], [6.017, 1.986, 14.781], [5.375, 6.476, 6.23], [3.015, 10.094, 11.232], [8.534, 5.994, 7.726], [5.175, 8.873, 12.169], [9.028, 3.075, 6.468], [0.645, 2.196, 14.349], [9.976, 5.102, 9.613], [8.937, 9.77, 5.98], [0.694, 6.899, 11.655], [9.098, 7.178, 5.354], [3.725, 9.862, 5.375], [1.899, 6.135, 6.874], [1.251, 10.138, 13.599], [8.52, 4.809, 8.836], [7.5, 6.859, 10.276], [2.922, 4.879, 6.635], [5.168, 9.394, 5.999], [10.449, 7.977, 7.345], [4.694, 1.836, 13.801], [0.84, 8.941, 5.112], [6.67, 7.964, 9.456], [1.439, 1.786, 11.929], [0.201, 9.799, 10.699], [0.709, 2.918, 10.982], [6.382, 10.398, 5.566], [2.355, 1.893, 7.827], [4.443, 9.521, 10.864], [4.101, 2.391, 9.826], [5.322, 2.584, 10.876], [8.192, 1.866, 5.772], [3.5, 4.524, 14.569], [2.261, 3.598, 5.843], [1.244, 7.143, 9.224], [8.988, 4.465, 5.616], [0.013, 6.587, 10.207], [5.863, 5.395, 12.239], [3.477, 2.552, 22.748], [1.099, 10.694, 16.41], [2.188, 4.305, 23.118], [7.426, 5.968, 18.866], [0.811, 4.304, 21.648], [-0.311, 9.554, 21.352], [7.469, 6.047, 21.158], [7.463, 9.549, 21.157], [2.831, 3.945, 15.988], [3.473, 9.552, 22.749], [0.753, 8.186, 15.593], [4.942, 6.053, 21.35], [4.627, 7.802, 23.169], [6.277, 4.355, 19.425], [2.215, 9.552, 21.166], [4.823, 7.903, 17.374], [0.693, 2.711, 17.543], [6.735, 6.144, 15.08], [4.414, 5.992, 17.986], [7.433, 7.801, 23.11], [6.686, 7.796, 19.503], [3.749, 8.041, 19.117], [0.81, 7.805, 21.65], [8.293, 1.976, 16.861], [2.182, 0.802, 23.12], [7.502, 9.669, 19.013], [1.215, 7.878, 19.536], [3.479, 6.052, 22.746], [6.616, 6.802, 17.129], [6.062, 4.304, 21.643], [3.45, 4.092, 19.021], [9.874, 7.805, 23.173], [4.629, 4.303, 23.171], [2.185, 7.805, 23.122], [5.832, 2.446, 17.648], [8.657, 0.942, 19.237], [8.722, 9.552, 22.741], [2.219, 6.056, 21.165], [-0.309, 2.554, 21.352], [4.938, 9.554, 21.353], [0.994, 4.308, 19.559], [8.724, 2.553, 22.742], [4.584, 4.087, 17.297], [4.782, 0.725, 18.024], [4.625, 0.803, 23.173], [2.179, 2.502, 19.084], [7.432, 0.805, 23.106], [9.872, 0.803, 23.17], [2.362, 9.413, 15.353], [3.424, 9.842, 17.224], [7.435, 4.306, 23.119], [8.553, 3.179, 14.45], [6.055, 0.804, 21.641], [7.466, 2.561, 21.158], [2.285, 9.523, 19.099], [-0.306, 6.055, 21.357], [9.876, 4.302, 23.172], [6.213, 0.765, 19.537], [0.808, 0.804, 21.648], [8.723, 6.051, 22.744], [3.505, 0.729, 19.519], [9.008, 9.41, 17.66], [6.058, 7.804, 21.64], [8.707, 4.098, 18.744], [-0.086, 4.678, 17.826], [3.411, 2.134, 17.427], [0.974, 0.68, 19.386], [2.217, 2.55, 21.166], [2.729, 6.145, 19.17], [4.939, 2.554, 21.352], [7.445, 2.568, 18.946], [3.295, 7.681, 16.096], [3.066, 8.277, 13.608], [1.706, 6.354, 15.63], [8.49, 6.893, 14.941], [2.026, 2.005, 15.869], [5.593, 7.771, 14.552], [3.946, 3.284, 13.676], [10.053, 1.998, 10.191], [9.588, 0.474, 10.905], [6.897, 4.314, 16.306], [0.05, 5.017, 15.777], [4.698, 5.242, 15.422], [0.007, 4.226, 13.916], [9.611, 0.816, 12.627], [1.676, 8.69, 11.924], [7.423, 2.819, 15.581], [9.396, 7.812, 16.444], [9.227, 6.42, 18.032], [2.2, 5.26, 13.917], [1.533, 5.966, 17.661], [-0.488, 0.846, 17.646], [6.625, 4.873, 13.542], [6.046, 9.618, 17.582]]}, "run_times": ["melt and quench of 2 cells with the learned potential PET-MAD, 64 runs (166 atoms): 2,128 to 5,548 s each on 4 vCPUs (AMD EPYC, Intel Xeon).", "r²SCAN relaxation, 127 runs (166 atoms): 118 to 1,987 s each on 16 vCPUs (AMD EPYC, Intel Xeon).", "HSE06 single point, 4 runs (166 atoms): 522 to 996 s each on 16 vCPUs (AMD EPYC, Intel Xeon)."]}